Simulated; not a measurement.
{"formula": "PbS", "space_group": "P6_3/mmc", "property": "effective masses", "method": {"name": "r²SCAN+rVV10 without spin–orbit coupling or phonons, as the bare bands' conductivity masses, averaged over each edge's carriers at 300 K", "program": "The DFT code and BoltzTraP2 26.3.1", "known_error": "In our tests on two lead chalcogenides, of whose gaps spin–orbit coupling takes much, masses without it were about four times the measured ones or more."}, "notes": ["A carrier's mass is the harmonic mean over directions.", "The distance to the next band is the least at one k-point, among the states within 0.1 eV of the edge.", "The remaining notes are on the crystal's structure and ground state.", "Without spin–orbit coupling, the gap in r²SCAN+rVV10 of a compound of Pb, Bi or Po can be far wider than the real one, as it is in PbTe and Bi₂Te₃.", "With spin–orbit coupling a gap in r²SCAN+rVV10 is usually too narrow, so it needn't be nearer the real one than the gap without."], "caution": "Some of these results are doubtful; see the notes after them.", "values": {"electron_mass_mₑ": 0.21, "electron_masses_by_direction_mₑ": {"in the ab plane": 0.25, "along c": 0.16}, "electron_density_of_states_mass_mₑ": 0.54, "effective_density_of_conduction_states_at_300_K_per_cm3": 1e+19, "conduction_bottom_at": "M", "distance_to_the_next_conduction_band_eV": 1.55, "hole_mass_mₑ": 0.097, "hole_masses_by_direction_mₑ": {"in the ab plane": 0.22, "along c": 0.046}, "hole_density_of_states_mass_mₑ": 0.12, "effective_density_of_valence_states_at_300_K_per_cm3": 1e+18, "valence_top_at": "Γ", "distance_to_the_next_valence_band_eV": 2.02}, "measured": ["Measured on PbS (Fm-3m): electron mass 0.16 m_e (300 K, n-type, 1-17e17 cm-3, apparent Faraday mass assuming spherical energy surfaces, Faraday rotation).", "Measured on PbS (halite, Fm-3m): electron mass 0.16 m_e (density-of-states).", "Measured on PbS (halite, Fm-3m): electron mass 0.16 m_e.", "Measured on PbS (Fm-3m): electron mass 0.1 m_e.", "Measured on PbS (Fm-3m): hole mass 0.1 m_e (approximate).", "Measured on PbS (Fm-3m): hole mass 0.1 m_e.", "Measured on PbS (halite, Fm-3m): hole mass 0.1 m_e (density-of-states)."], "structure": {"cell": {"a": 4.092, "c": 7.317}, "sites": [["Pb", "2a", 0, 0, 0], ["S", "2c", "1/3", "2/3", 0.25]], "relaxed_in": "r²SCAN+rVV10", "starting_structure": "a calculated one from the Open Quantum Materials Database"}, "ground_state": {"method": "r²SCAN+rVV10", "program": "dft", "energy_above_hull_meV_per_atom": 68, "magnetic_order": "none"}, "notes_on_the_results": {"notes": ["Spin–orbit coupling, which is left out, takes much of HSE06's gap, so the real masses may be far from these, and even several times lighter.", "With spin–orbit coupling HSE06 leaves little or no gap, so the real crystal may be a semimetal without these band edges.", "The remaining notes are on the crystal's structure and ground state.", "The crystal lies 68 meV per atom above another structure of this formula, a measured one (COD 9013402) in space group Fm-3m."]}, "run_times": {"this_property": ["r²SCAN+rVV10 single point with band energies, 6 runs (4 atoms, 320 k-points): from 7 s (bands at 56 k-points) to 9 s (bands at 320 k-points) on 4 vCPUs (AMD EPYC), summing to 49 s.", "BoltzTraP2, band interpolation and Boltzmann transport (4 atoms, 3 bands, 441 irreducible k-points): 31 s on 4 vCPUs (Intel Xeon).", "Together these used 5.3 vCPU-minutes."]}}